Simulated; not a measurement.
{"step": "HCOOH* + O* → HCOO* + OH*", "face": "Mo(110)", "about": "Part of a network of reactions for the thermal atomic layer deposition of Mo on itself. The slab was cut from the crystal at rev-vdW-DF2's lattice (a = 3.149 Å), and is 6.7 Å thick, with its lowest 50% of atoms held. In rev-vdW-DF2's tests of this slab with Cl, CO and an adatom, a finer k-mesh than the energies' moved an energy of adsorption by up to 0.03 eV (1.5%), a wider cell (where the site was the same) by 0.02 eV (0.8%), and more held layers by 0.02 eV (0.9%), where the percentages are of those energies' mean size. ", "method": "Plane-wave PAW DFT in our DFT code. rev-vdW-DF2 made the structures and vibrations, from starts that learned potentials proposed, and r²SCAN+rVV10, optB88-vdW and RPBE are single points on those structures. optB88-vdW is close kin to rev-vdW-DF2, so their agreement shows little, and RPBE has no dispersion, so it binds large fragments too weakly. A star marks what is adsorbed. Each fragment is alone in its cell on a clean face, where a film that grows is crowded and rough. Energies are electronic, with no zero-point energy unless they say so. The slab is Mo64, with its lowest 32 atoms held, in a cell of 1.12 nm² by 22.5 Å, with a dipole correction. Its k-mesh is 2×2 shifted for structures and 3×3 for energies, which are extrapolated from a Gaussian smearing of 0.2 eV. Each energy had a search for lower electronic states. rev-vdW-DF2's also tested for a magnet, and the other methods have spin only where it found one. Wavenumbers are with the slab held still, so by the reduced mass the stretch of a bond to one of its atoms is too low, by up to about half where that atom is much the lighter. Reactants and products are each at their lowest found, and apart, from runs that aren't among those timed here. Atoms count as bonded within 1.22 times the sum of their covalent radii plus 0.1 Å, and hollows of different stacking aren't told apart.", "search": "The learned potential PET-MAD began 18 scans and 40 guesses with the bonds half made, and refined the lowest, which it also tried at 24 other places. Another learned potential climbed from 32 copies of the lowest tops. DFT tried 1 of the lowest paths, and a lower one may exist. Moves between sites and conformers are taken to be faster than the step. One calculator jumped between all these structures, which is the likely cause of any warning on its trajectory's energy.", "known_errors": ["Against 15 barriers of small molecules on Ru, Rh, Ir and NiAl, derived from measurements (three are those of functionals that match molecular beams, one of them RPBE), the mean absolute error was 0.41 eV (46% of the mean size) in rev-vdW-DF2, 0.50 (55%) in r²SCAN+rVV10, 0.35 (39%) in optB88-vdW and 0.16 (18%) in RPBE. On average rev-vdW-DF2 put the 7 from the gas 0.56 eV (77%) too low, the 5 splittings on the surface 0.29 eV (31%) too low and the 3 recombinations 0.28 eV (22%) too high. In rev-vdW-DF2, 29 differences between them of over 0.2 eV (0.87 on average) were 58% off, and 86% had the right sign. So rev-vdW-DF2 missed our pass mark (0.2 eV and 25%, with differences under 50% off and 85% right in sign). RPBE met it. Trends between faces are barely tested. No measured case had a halogen, a precursor or a large ligand, or was on Mo or a silicide.", "A random 162 steps were searched again on PET-MAD alone, about three times as hard and from another seed. In rev-vdW-DF2 its top was over 0.1 eV lower (about 14% of a typical barrier) in 24, and that much higher in 11. Only 10 of the lower ones were converged saddles that lead to the products, and those were at most 0.5 eV lower.", "As a test of the program alone, VASP made r²SCAN+rVV10 single points on the same structures for 1099 steps of smaller fragments without spin. Its barriers differed from our DFT code's by a mean 0.004 eV (0.6% of their mean size), and by at most 0.03."], "outcome": "The top is a saddle that was converged on DFT's forces, with a negative curvature along its mode. DFT relaxations from its two sides gave the structures before and after it. Those could stop at 0.05 eV/Å, so either may be a shelf and no true minimum.", "top_above_the_reactants_eV": {"rev-vdW-DF2": 0.26, "r²SCAN+rVV10": 0.23, "optB88-vdW": 0.32, "RPBE": 0.33, "range": "0.10 eV, 35% of their mean size (0.09 eV without RPBE)"}, "reaction_energy_eV": {"rev-vdW-DF2": -0.02, "r²SCAN+rVV10": -0.07, "optB88-vdW": 0.0, "RPBE": 0.04, "range": "0.11 eV, of values near zero (0.07 eV without RPBE)", "signs": "differ, but only by RPBE's"}, "rates": {"about": "By transition-state theory, at kT/h over the highest in free energy of the top and the two sides, with no tunnelling, diffusion or count of equivalent paths. Where two fragments meet, a constant is per site, and is to be multiplied by both coverages. The adsorbate's atoms vibrate harmonically on a rigid slab, with imaginary modes and those under 50 cm⁻¹ raised to that, which understates the entropy of what is loosely bound.", "°C": [200, 300, 400], "forward": {"rev-vdW-DF2_zero_point_change_to_the_top_eV": -0.12, "rev-vdW-DF2_prefactor_over_the_top_at_300_°C_per_s": "3.7e+12", "log10_rate_constant_per_s": {"rev-vdW-DF2": [11.0, 11.3, 11.5], "r²SCAN+rVV10": [11.4, 11.6, 11.8], "optB88-vdW": [10.4, 10.8, 11.1], "RPBE": [10.3, 10.7, 11.0], "range": [1.1, 0.9, 0.8], "range_without_RPBE": [1.0, 0.8, 0.7]}}, "backward": {"rev-vdW-DF2_zero_point_change_to_the_top_eV": -0.11, "rev-vdW-DF2_prefactor_over_the_top_at_300_°C_per_s": "3.4e+12", "log10_rate_constant_per_s": {"rev-vdW-DF2": [10.7, 11.0, 11.2], "r²SCAN+rVV10": [10.6, 10.9, 11.2], "optB88-vdW": [10.3, 10.7, 11.0], "RPBE": [10.6, 10.9, 11.2], "range": [0.4, 0.3, 0.2], "range_without_RPBE": [0.4, 0.3, 0.2]}}}, "in_rev-vdW-DF2": {"apart": {"HCOOH*": "O to 2 Mo; C to 1 Mo; O to 1 Mo", "O*": "O to 3 Mo", "OH*": "O to 3 Mo", "HCOO*": "O to 2 Mo (×2); C to 2 Mo"}, "along_the_path": {"before": {"eV_against_the_top_on_the_structures_mesh": -0.24, "parting_O4–H5_Å": 0.99, "forming_H5–O6_Å": 1.98, "bonded": "O to 2 Mo; C to 3 Mo; O to 1 Mo; O to 3 Mo"}, "top": {"eV_against_the_top_on_the_structures_mesh": 0.0, "parting_O4–H5_Å": 1.27, "forming_H5–O6_Å": 1.19, "bonded": "O to 2 Mo; C to 2 Mo; O to 1 Mo; O to 3 Mo"}, "after": {"eV_against_the_top_on_the_structures_mesh": -0.23, "parting_O4–H5_Å": 2.66, "forming_H5–O6_Å": 0.98, "bonded": "O to 2 Mo; C to 2 Mo; O to 1 Mo; O to 3 Mo"}}, "at_the_top": {"bonds_to_the_slab_Å": {"O1–Mo(s)": [2.1, 2.21], "C2–Mo(s)": [2.32, 2.65], "O4–Mo(s)": [2.11], "O6–Mo(s)": [2.12, 2.15, 2.18]}, "own_bonds_Å": {"O1–C2": 1.4, "C2–H3": 1.1, "C2–O4": 1.39, "H5–O6": 1.19}, "bader_charge_e": -1.93, "bader_charges_e": {"O1": -1.09, "C2": 0.72, "H3": 0.07, "O4": -1.08, "H5": 0.61, "O6": -1.18}, "work_function_eV": {"clean": 4.84, "with_it": 4.71}, "d_band_centre_of_the_bonded_atoms_when_clean_eV": -0.21, "largest_move_of_a_slab_atom_Å": 0.26, "wavenumbers_cm-1": "1024i 161 196 271 312 336 388 413 481 583 651 857 1020 1086 1246 1288 1317 2979", "structure_Å": "O1 0.00 0.00 1.70; C2 1.36 0.23 1.94; H3 1.77 -0.41 2.74; O4 1.62 1.58 2.14; H5 0.62 2.33 1.95; O6 -0.16 2.99 1.34; Mo(s) -0.79 1.31 0.11; Mo(s) 0.26 -1.25 0.03; Mo(s) 2.29 1.37 0.15; Mo(s) -1.59 3.96 0.06; Mo(s) 1.19 3.98 0.03"}}, "run_times": ["a search for a fragment's poses with the learned potential PET-MAD (69 atoms): 295 s on 16 vCPUs (AMD EPYC).", "a search for a step's saddles with the learned potential PET-MAD (70 atoms): 1,138 s on 16 vCPUs (AMD EPYC).", "rev-vdW-DF2 search for a saddle and its ends in our DFT code, with the learned potential PET-MAD choosing the steps (70 atoms): 365 s on 16 vCPUs (AMD EPYC).", "rev-vdW-DF2 relaxation of a slab in our DFT code (64 atoms): 29 s on 16 vCPUs (AMD EPYC).", "rev-vdW-DF2 single point on a slab in our DFT code, with a search for lower electronic states, 3 runs (64 to 70 atoms): 19 to 326 s each on 16 vCPUs (AMD EPYC).", "r²SCAN+rVV10 single point on a slab in our DFT code, with a search for lower electronic states, 2 runs (64 to 70 atoms): 123 to 233 s each on 16 vCPUs (AMD EPYC, Intel Xeon).", "optB88-vdW single point on a slab in our DFT code, with a search for lower electronic states, 2 runs (64 to 70 atoms): 37 to 59 s each on 16 vCPUs (AMD EPYC).", "RPBE single point on a slab in our DFT code, with a search for lower electronic states, 2 runs (64 to 70 atoms): 32 to 48 s each on 16 vCPUs (AMD EPYC).", "searches for saddles and their ends with a learned potential, and not DFT (70 atoms): 17 s on one shared H100.", "rev-vdW-DF2 force constants of an adsorbate by finite differences in our DFT code (70 atoms): 580 s on 16 vCPUs (AMD EPYC)."]}